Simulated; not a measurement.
{"formula": "HoAsSe", "space_group": "Pnma", "property": "band gap", "method": {"name": "HSE06, without phonons or spin–orbit coupling", "program": "our DFT code", "known_error": "In our tests HSE06 closed several narrow gaps, of up to 0.3 eV, and an optical one of 0.75 eV. A zero can also be false where the real crystal has a lower symmetry."}, "notes": ["The calculation keeps the crystal's symmetry, so it could miss a gap that needs orbitals or charges to order, or atoms to pair.", "The remaining notes are on the crystal's structure and ground state.", "Ho is calculated as trivalent, with its 4f electrons held in the core, so their moment and levels are left out. Its PAW file is pslibrary's, regenerated with an added f projector that was set by agreement with VASP."], "caution": "The crystal's structure or ground state is in some doubt; see the notes after the results.", "values": {"band_gap_eV": 0.0}, "structure": {"cell": {"a": 17.392, "b": 3.876, "c": 3.91}, "sites": [["Ho", "4c", 0.1397, 0.25, 0.2356], ["As", "4c", 0.0017, 0.25, 0.7141], ["Se", "4c", 0.3125, 0.25, 0.2377]], "relaxed_in": "r²SCAN", "starting_structure": "a calculated one from the Materials Project"}, "ground_state": {"method": "r²SCAN", "program": "our DFT code", "energy_above_hull_meV_per_atom": 0, "band_gap_eV": 0.0, "magnetic_order_without_4f_moments": "none"}, "notes_on_the_results": {"notes": ["The bands touch, cross or nearly do, so any gap is under 0.05 eV.", "The band edges aren't followed once the gap has closed, so how far the bands overlap or have crossed is unknown.", "The remaining notes are on the crystal's structure and ground state.", "Only estimates put some other structures of this formula higher, so one may still be lower. They rest partly on a stored DFT result in VASP's r²SCAN, shifted by a fit to the scale of our DFT code's r²SCAN, and partly on a structure that a learned potential relaxed, and DFT didn't.", "The ground state's bands, in r²SCAN, touch or overlap only slightly, and that functional can close a real gap."]}, "run_times": {"this_property": ["Our DFT code, HSE06 single point with band energies (12 atoms, 50 k-points, bands at 10 k-points): 3.8 min on 16 vCPUs (AMD EPYC)."]}}